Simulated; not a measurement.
{"formula": "Sr3TaP3O", "space_group": "Pnma", "property": "band gap under pressure", "method": {"name": "r²SCAN+rVV10, from cells of slightly less and more volume with the shape and atoms relaxed, at 0 K", "program": "dft", "known_error": "In our tests of r²SCAN on nine mostly stiff crystals without moments, the gap's dE/d ln V was on average 1.0 eV from the measured one and its dE/dP 7 meV per GPa, though a soft crystal's error per GPa can be many times that."}, "notes": ["The slopes leave out spin–orbit coupling, which can change them.", "The remaining notes are on the crystal's structure and ground state.", "The gap in r²SCAN+rVV10 is typically 20 to 30% too narrow, by our tests."], "structure": {"cell": {"a": 6.275, "b": 10.483, "c": 12.683}, "sites": [["Sr", "4c", 0.2332, 0.25, 0.1312], ["Sr", "8d", 0.2499, 0.542, 0.3707], ["Ta", "4c", 0.163, 0.25, 0.5497], ["P", "4c", 0.2384, 0.25, 0.3673], ["P", "8d", 0.2393, 0.55, 0.1231], ["O", "4c", 0.3641, 0.25, 0.9455]], "relaxed_in": "r²SCAN+rVV10", "starting_structure": "a guess, made by putting other elements into another crystal's structure, and relaxing or resizing it with learned potentials"}, "values": {"gap_slope_with_pressure_meV_per_GPa": -20.2, "gap_slope_with_log_volume_eV": 1.08, "least_direct_gap_slope_with_log_volume_eV": 1.18, "hydrostatic_bulk_modulus_GPa": 53.4}, "ground_state": {"method": "r²SCAN+rVV10", "program": "dft", "energy_above_hull_meV_per_atom": 0, "band_gap_eV": 1.61, "band_gap_with_spin_orbit_eV": 1.6, "magnetic_order": "none"}, "notes_on_the_results": {"notes": ["With 2% less and more volume (steps of 0.02 in ln V), and the shape and atoms relaxed, the pressure changes by +1.11 and −1.02 GPa, which is a bulk modulus of 53.4 GPa. Each 1% of volume changes a by 0.36%, b by 0.24% and c by 0.40%.", "The r²SCAN+rVV10 gap changes by −22 meV when squeezed and by +21 meV when stretched, so dE/d ln V is 1.08 eV and dE/dP is −20.2 meV per GPa.", "The least direct gap changes by −24 meV when squeezed and by +23 meV when stretched, so its dE/d ln V is 1.18 eV and its dE/dP is −22.1 meV per GPa."]}, "run_times": {"this_property": ["r²SCAN+rVV10 relaxation in a fixed cell, 6 runs (32 atoms, 54 k-points): from 30 s (3 steps) to 48 s (5 steps) on 16 vCPUs (AMD EPYC), summing to 3.9 min.", "r²SCAN+rVV10 single point with band energies, 3 runs (32 atoms, 12 k-points, bands at 23 k-points): 20 to 21 s each on 16 vCPUs (AMD EPYC), summing to 61 s.", "Together these used 78 vCPU-minutes."]}}